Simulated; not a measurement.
{"film": "Mo", "face": "Mo(110)", "precursor": "MoO2(acac)2", "co_reactants": ["chd"], "abbreviations": {"Hacac": "acetylacetone (enol), C5H8O2", "acac": "acetylacetonate, C5H7O2", "chd": "1,3-cyclohexadiene, C6H8", "C6H6": "benzene, C6H6"}, "about": "A calculated cycle of thermal atomic layer deposition (ALD), in growth on one face of the film itself, so it says nothing of nucleation on another material. Its values are calculated, and use a measurement only where they say so. The precursor and the process may never have been tried, and volatility wasn't calculated. * marks an adsorbed species, (g) a gas and (s) a solid. Formulas show which atoms are joined, and no multiple bonds.", "caveat": "In rev-vdW-DF2's tests of this slab with Cl, CO and an adatom, a finer k-mesh than the energies' moved an energy of adsorption by up to 0.03 eV (1.5%), a wider cell (where the site was the same) by 0.02 eV (0.8%), and more held layers by 0.02 eV (0.9%), where the percentages are of those energies' mean size. ", "series": ["Thermal ALD on Mo(110) with chd, in which the metal's precursor changes", "Thermal ALD on Mo(110) from MoO2(acac)2, in which the co-reactant changes", "Thermal ALD from MoO2(acac)2 and chd, in which the film or its face changes"], "conditions": "MoO2(acac)2 at 10 Pa for 2 s, then chd at 100 Pa for 10 s, each followed by 5 s in vacuum.", "method": {"slab": "The slab was cut from the crystal at rev-vdW-DF2's lattice (a = 3.149 Å), and is 6.7 Å thick, with its lowest 50% of atoms held.", "dft": "Plane-wave PAW DFT in our DFT code. Each adsorbed fragment and each step was calculated alone on a slab about 11 to 14 Å wide. Learned potentials proposed poses and paths, and rev-vdW-DF2 gave the structures and the adsorbates' harmonic vibrations. r²SCAN+rVV10, optB88-vdW and RPBE are single points on those. optB88-vdW is close kin to rev-vdW-DF2, so their agreement shows little. RPBE has no dispersion, and can leave a molecule unbound on those structures, which acts as a false barrier to its landing, so its kinetics means little for bulky precursors.", "network": "The steps were listed by rule: the loss of each ligand, the scissions of small fragments, chosen transfers of H and of ligands, and the ways to volatile products. A step outside that list may be faster. A metal complex or silane that any of our cycles doses is taken only in the pose in which it lands, even where a step makes it on the face. Some have a form that is lower by 0.2 to about 2 eV, so such a step can be far too slow. A larger ligand breaks down only by the one or two routes that a rough search with the learned potential PET-MAD found easiest, and takes H in one order. That choice matters: for one Ru precursor, adding other cycles' carbon fragments cut the growth 7 to 600 times, and the precursor's own deposition thousands of times.", "rates": "Harmonic transition-state theory, on the adsorbates' own modes less a saddle's lowest, with those under 50 cm⁻¹ raised to that, and ideal gases with their full entropy. There's no tunnelling, and equivalent paths count once. Diffusion and a molecule's landing in its adsorbed state are assumed to have no barrier. An atom joins or leaves a solid, with no barrier, as a bare adatom. On a flat face a lone one usually lies well above the solid, so the last ligand may leave more easily at a real step or island. A metal atom can also do so with one of the face's O, as at a kink, and in a further run with one halogen. Either can give etching, which may or may not be real. Where DFT's layers of a compound film's own elements, or of Al or Zn, gather into islands, atoms also pass straight between those and the solids, which can speed etching as well as growth, though a step's values are a lone adatom's. Other atoms first have to leave theirs.", "simulation": "Our own mean-field rate equations, with 15 sites a nm² and nothing fitted to measurements, ran from the clean face for up to 100 cycles. Residues can go on building up for thousands, so even a growth that isn't marked as still changing may later fall, or stop. By-products never return, one with a metal, Si or B but no C or H leaves no faster than its vapour pressure in that functional allows (where it isn't also a reactant, and the calculated solids and 100 Pa of O2 can make it up; RPBE's is often many powers of ten above the others', and can give false etching), and the face keeps its structure. In a cycle, residues stay on top and block the face, and a solid that their chemical potentials favour is only noted. The precursor was also run by itself, on the steps that all its cycles on this face share, and once more with its metal's carbides, nitrides, oxides and phosphides free to grow and one atomic layer of the film within reach. Any carbon of its own can also become graphite, with no barrier, in a third such run, and in no other. In those three its own O, and its N except on a nitride, are crowded as its other fragments are. No other solid has a surface of its own, so the model can miss the growth of an oxide that ends a real window. The cycles ended sooner only where they repeated exactly, or were very slow to integrate. Any others are marked as still changing if their deposit varied by over 5% plus 0.005 atoms a nm² in the last 30, unless they swing. A swing's mean can depend on the time steps. Bare foreign adatoms that are under 1e-20 a site name no solid, unless the face also holds islands of them, or bare carbon chains.", "crowding": "A fragment's binding weakens as in DFT's layers of it, or of one with the same two or more atoms other than H, and steeply beyond the densest, which a small cell can make too sharp for a large ligand. Any other, and NH3, is raised by the layer's spreading pressure times its van der Waals footprint, and if it's volatile by at most its binding. Any attraction in DFT's layers is left out, unless single atoms gather into islands. A gas with a calculated vapour pressure counts as volatile above 1e-4 Pa, a sharp switch that can itself start or stop the growth. Only this cycle's own layers lend their curves, so another cycle on this face may crowd the same fragment differently. A molecule that may lie on top of the layer takes almost no room, so one that evaporates slowly can pile up past a layer. A metal complex's saddle is raised as its reactants are, and any other by the mean of its two sides. There are no hydrogen bonds between unlike species, so NH3 and H2O are hindered too much. In 5678 of our rev-vdW-DF2 calculations of a fragment or a saddle in a layer of another, made after this rule was chosen, the mean rise was 0.52 eV, and 0.80 eV by this rule, whose mean error was 0.50 eV (77% of the rises' mean size). 40% of those layers were of O, CO, Cl or F, and 75% on pure metals. A full layer can jam, since a step's products need their whole size in it, which can give a false lack of growth. Growth can be very sensitive to those sizes: making one residue 7% smaller cut one cycle's a hundredfold, and giving fragments that differ only in H their own sizes, in place of one, moved some onsets by over 200 K, in several functionals alike. The model also assumes that H crowds only H, that bare metal atoms crowd only each other, that a co-reactant's own O, N, halogen, Si, B, Al or Zn species crowd only each other (but for O beside a halide or oxide precursor), and that all the rest crowd each other. In DFT's layers those groups do crowd each other. The assumption stands in for a real layer's defects and for reactions on top of it, so the groups' amounts can add up to more than a real face holds. One further run has a single group. Where a layer was calculated in two cells, and its lone fragment binds more strongly in the wider one than in the narrower, that gain is left out, as is any smaller repulsion."}, "checks_against_measurements": ["This model missed our pass mark against published processes (70% of each outcome right, and temperatures within 50 K, better than guessing their median and 75% in order). So did an earlier version, whose cases guided its changes. It ran at its own doses, on flat faces, and is fitted to no case, but wasn't built blind to any. Growth counted, self-limited or not, at any temperature that the paper tried, unless one foreign solid stayed favoured. The figures are rev-vdW-DF2's. Its new cases are too few for a pass. Of 6 processes that grew the metal, it grew it in 3, but all of those are just old cases with one more dose. In 6 that grew an oxide or a nitride, it grew no metal, but nothing else either. For 7 precursors, its temperatures of decomposition were a mean 219 K from the published ones (42% of the absolute temperature; +162 K with its sign), or 120 K (23%; +40 K) if their carbon can become graphite, against 85 K for guessing their median. Many of the published ones are only upper bounds, and one is disputed. On the old cases, which are no test of the changes, it grew the metal in 19 of the 24 that did (RPBE in 4, and rev-vdW-DF2 in 2 if every adsorbate crowds every other), and wrongly in 3 of the 11 that didn't. It was off by 78 K (16%; +58 K) in 18 lowest reported temperatures of growth, against 47 K for guessing, and by 267 K (50%; +255 K) in 8 of decomposition, or 126 K (24%; +37 K) with graphite, against 86 K. Temperatures outside 50 to 650 °C count as those ends, and without graphite 9 of the 15 precursors didn't decompose below 650 °C. Most of the processes that grew the metal burn the ligands of Ru, Rh or Ir, and none confirms the model's growth from a chloride, or of a silicide or an aluminide.", "Every one was too far uphill in every method, so the methods' spread doesn't show this error. VASP repeated three of them in all but RPBE, and was a further 0.05 to 0.36 eV uphill (2% to 13% of the error). In rev-vdW-DF2, 93 differences between them of over 0.3 eV (5.1 on average) were 15% off, and 95% had the right sign. So rev-vdW-DF2 missed our pass mark (0.5 eV and 15%). For 3 that burn two precursors' ligands, the mean absolute error was 5.53 eV (8.9% of the mean size) in rev-vdW-DF2, 4.46 (7.1%) in r²SCAN+rVV10, 5.67 (9.1%) in optB88-vdW and 4.88 (7.8%) in RPBE. So rev-vdW-DF2 missed our pass mark (the same).", "Against 15 barriers of small molecules on Ru, Rh, Ir and NiAl, derived from measurements (three are those of functionals that match molecular beams, one of them RPBE), the mean absolute error was 0.41 eV (46% of the mean size) in rev-vdW-DF2, 0.50 (55%) in r²SCAN+rVV10, 0.35 (39%) in optB88-vdW and 0.16 (18%) in RPBE. On average rev-vdW-DF2 put the 7 from the gas 0.56 eV (77%) too low, the 5 splittings on the surface 0.29 eV (31%) too low and the 3 recombinations 0.28 eV (22%) too high. In rev-vdW-DF2, 29 differences between them of over 0.2 eV (0.87 on average) were 58% off, and 86% had the right sign. So rev-vdW-DF2 missed our pass mark (0.2 eV and 25%, with differences under 50% off and 85% right in sign). RPBE met it. Trends between faces are barely tested. No measured case had a halogen, a precursor or a large ligand, or was on Mo or a silicide.", "Against 9 binding energies of H, O and small molecules on Ru, Rh and Ir, derived from measurements, the mean absolute error was 0.33 eV (29% of the mean size) in rev-vdW-DF2, 0.49 (43%) in r²SCAN+rVV10, 0.33 (29%) in optB88-vdW and 0.29 (25%) in RPBE. In rev-vdW-DF2, all of them were too strong. RPBE's error is mostly that of NH₃ and two alkanes, which it binds too weakly or not at all. In rev-vdW-DF2, 7 differences between them of over 0.2 eV (0.61 on average) were 25% off, and 100% had the right sign. So rev-vdW-DF2 missed our pass mark (0.2 eV and 25%, with differences under 50% off and 85% right in sign). Trends between faces are barely tested. No measured case had a halogen, a precursor or a large ligand, or was on Mo or a compound."], "this_network": {"fragments": 138, "steps": {"with a saddle": 234, "with no saddle on their lowest proposed path": 1, "with an estimated top": 8}, "layers": 11}, "how_steps_are_given": "Each functional's list is the reaction energy and the barrier (electronic, in eV), and log10 of the rate constant per second at 200, 300 and 400 °C. All are for the bare face, and count from reactants that lie apart, so crowding changes them. A rate is the constant times each reactant's coverage, and a landing's is for one site at its dose's pressure. The bonds and the prefactor are rev-vdW-DF2's, and the prefactor goes with the electronic barrier at 300 °C. The lists of fastest steps rank only scissions, chosen transfers and desorption, and not additions or most other reverse steps, which may be faster.", "cycle": {"simulation": "rev-vdW-DF2's at 400 °C", "outcome": "no growth of Mo, with solid C favoured", "route": "A closed route for one unit of film, which doesn't run at any useful rate. It's pieced together from the commonest steps in any of that simulation's cycles, with a preference for taking up a co-reactant and for ordinary by-products.", "net": {"reaction": "MoO2(acac)2(g) + chd(g) → Mo(s) + C6H6(g) + 4 CH3CHO(g) + 2 CO(g)", "electronic energy, and free energy at 200, 300 and 400 °C with each gas at 1 bar, in eV": {"rev-vdW-DF2": [5.24, 0.83, 0.01, -0.81], "r²SCAN+rVV10": [5.72, 1.32, 0.49, -0.32], "optB88-vdW": [5.36, 0.96, 0.13, -0.69], "RPBE": [3.73, -0.68, -1.5, -2.32]}, "agreement": "The functionals disagree on the sign at 300 °C, where they differ by up to 1.99 eV, or 374% of its mean size.", "by_other_methods": {"about": "Enthalpy at 298 K, partly from measurement. The gases and the solid's free atoms are in each method, in Gaussians, with rev-vdW-DF2's vibrations. The atoms condense by their elements' measured enthalpies of sublimation (CRC Handbook, 2000), and a compound forms from its elements in rev-vdW-DF2. It has no spin–orbit coupling, whose lowering of a heavy atom would put deposition further downhill. No rate or simulation uses it. Against the tabulated enthalpies of 12 reductions of gaseous halides and oxides by H₂, the mean absolute error was 0.46 eV (20% of the mean size) in ωB97M-V, 0.55 (23%) in ωB97M(2) and 0.35 (15%) in CCSD(T). So ωB97M-V missed our pass mark (0.5 eV and 15%). On the 26 reactions by which the slabs' methods were checked, the mean absolute error was 0.72 eV (21% of the mean size) in ωB97M-V, 0.85 (25%) in ωB97M(2) and 0.32 (9.4%) in CCSD(T). On the 3 that burn ligands, the mean absolute error was 1.68 eV (2.7% of the mean size) in ωB97M-V, 1.68 (2.7%) in ωB97M(2) and 0.32 (2.1%) in CCSD(T) (on the 1 that gave a value). No scored case had Rh or Ir.", "enthalpy_at_25_°C_eV": {"CCSD(T)": 3.1, "ωB97M-V": 2.63, "ωB97M(2)": 3.54}}}, "doses": [{"dose": "MoO2(acac)2", "sum": "MoO2(acac)2(g) + 2 H* → Mo(s) + 4 CH3CHO(g) + C2* + 2 O*", "steps": [{"step": "MoO2(acac)2(g) → MoO2(acac)2*", "rev-vdW-DF2": [-6.0, 0.0, 3.7, 3.6, 3.6], "r²SCAN+rVV10": [-6.67, 0.0, 3.7, 3.6, 3.6], "optB88-vdW": [-5.95, 0.0, 3.7, 3.6, 3.6], "RPBE": [-2.74, 0.0, 3.7, 3.6, 3.6]}, {"step": "MoO2(acac)2* → MoO2(acac)* + acac*", "rev-vdW-DF2": [0.04, 12.0, 12.1, 12.2], "r²SCAN+rVV10": [-1.7, 0.09, 11.5, 11.7, 11.8], "optB88-vdW": [-1.32, 0.04, 12.1, 12.2, 12.3], "RPBE": [-0.49, 0.23, 10.1, 10.5, 10.8], "bonds_at_the_saddle": "Mo–O 2.63 Å", "log10_prefactor": 12.5}, {"step": "MoO2(acac)* → MoO(acac)* + O*", "rev-vdW-DF2": [-0.91, 0.22, 10.4, 10.9, 11.3], "r²SCAN+rVV10": [-0.95, 0.3, 9.6, 10.2, 10.7], "optB88-vdW": [-1.0, 0.12, 11.5, 11.8, 12.0], "RPBE": [-1.32, 0.0, 13.0, 13.1, 13.1], "bonds_at_the_saddle": "Mo–O 2.63 Å", "log10_prefactor": 12.9}, {"step": "MoO(acac)* → MoO* + acac*", "rev-vdW-DF2": [0.57, 0.98, 2.5, 4.3, 5.6], "r²SCAN+rVV10": [0.58, 1.04, 1.8, 3.7, 5.1], "optB88-vdW": [0.51, 0.91, 3.1, 4.8, 6.0], "RPBE": [0.62, 1.09, 1.2, 3.3, 4.7], "bonds_at_the_saddle": "Mo–O 2.86 Å", "log10_prefactor": 12.9}, {"step": "MoO* → Mo(s) + O*, as at a kink, with no saddle by assumption", "reaction_energy_eV": {"rev-vdW-DF2": -1.58, "r²SCAN+rVV10": -1.63, "optB88-vdW": -1.51, "RPBE": -1.52}}, {"step": "acac* → CH3C(CH)O* + CH3CO*", "times": "4", "rev-vdW-DF2": [-0.4, 0.47, 8.3, 9.2, 9.8], "r²SCAN+rVV10": [-0.48, 0.45, 8.5, 9.3, 9.8], "optB88-vdW": [-0.31, 0.49, 8.1, 9.0, 9.6], "RPBE": [-0.47, 0.41, 8.9, 9.7, 10.2], "bonds_at_the_saddle": "C–C 1.96 Å", "log10_prefactor": 13.3}, {"step": "CH3C(CH)O* → CH3CCH* + O*", "times": "4", "rev-vdW-DF2": [-2.28, 0.11, 12.0, 12.1, 12.3], "r²SCAN+rVV10": [-2.43, 0.1, 12.1, 12.3, 12.4], "optB88-vdW": [-2.29, 0.11, 12.0, 12.2, 12.3], "RPBE": [-2.24, 0.18, 11.2, 11.5, 11.7], "bonds_at_the_saddle": "C–O 1.62 Å", "log10_prefactor": 13.1}, {"step": "CH3CCH* → CH2CCH* + H*", "times": "4", "rev-vdW-DF2": [0.11, 0.67, 7.2, 8.2, 8.9], "r²SCAN+rVV10": [0.1, 0.7, 6.8, 7.9, 8.6], "optB88-vdW": [0.16, 0.74, 6.4, 7.5, 8.3], "RPBE": [0.22, 0.77, 6.0, 7.2, 8.1], "bonds_at_the_saddle": "C–H 1.64 Å", "log10_prefactor": 14.1}, {"step": "CH2CCH* → CHCCH* + H*", "times": "4", "rev-vdW-DF2": [-0.33, 0.69, 7.1, 8.1, 8.8], "r²SCAN+rVV10": [-0.42, 0.66, 7.4, 8.4, 9.1], "optB88-vdW": [-0.25, 0.81, 5.9, 7.1, 8.0], "RPBE": [-0.17, 0.85, 5.4, 6.7, 7.6], "bonds_at_the_saddle": "C–H 1.44 Å", "log10_prefactor": 14.2}, {"step": "CHCCH* → CHC* + CH*", "times": "4", "rev-vdW-DF2": [-0.78, 0.51, 7.9, 8.9, 9.5], "r²SCAN+rVV10": [-0.92, 0.51, 8.0, 8.9, 9.6], "optB88-vdW": [-0.83, 0.51, 8.0, 9.0, 9.6], "RPBE": [-0.83, 0.5, 8.1, 9.0, 9.6], "bonds_at_the_saddle": "C–C 1.96 Å", "log10_prefactor": 13.4}, {"step": "CHC* → C2* + H*", "times": "4", "rev-vdW-DF2": [-0.15, 1.0, 3.8, 5.5, 6.6], "r²SCAN+rVV10": [-0.21, 1.02, 3.6, 5.3, 6.5], "optB88-vdW": [-0.14, 1.05, 3.3, 5.1, 6.3], "RPBE": [-0.1, 1.05, 3.3, 5.0, 6.3], "bonds_at_the_saddle": "C–H 1.39 Å", "log10_prefactor": 14.3}, {"step": "CH* → C* + H*", "times": "2", "rev-vdW-DF2": [-0.01, 1.11, 2.3, 4.2, 5.5], "r²SCAN+rVV10": [-0.03, 1.18, 1.5, 3.5, 4.9], "optB88-vdW": [0.04, 1.17, 1.6, 3.6, 5.0], "RPBE": [0.16, 1.24, 0.9, 3.0, 4.5], "bonds_at_the_saddle": "C–H 1.53 Å", "log10_prefactor": 13.9}, {"step": "CH3CO* + H* → CH3CHO*", "times": "4", "rev-vdW-DF2": [0.57, 0.86, 3.8, 5.5, 6.6], "r²SCAN+rVV10": [0.6, 0.92, 3.3, 5.0, 6.2], "optB88-vdW": [0.55, 0.87, 3.8, 5.4, 6.6], "RPBE": [0.52, 0.82, 4.2, 5.8, 6.9], "bonds_at_the_saddle": "C–H 1.57 Å", "log10_prefactor": 13.1}, {"step": "CH3CHO* → CH3CHO(g)", "times": "4", "rev-vdW-DF2": [2.13, 2.13, -4.5, -0.7, 2.0], "r²SCAN+rVV10": [2.4, 2.4, -7.4, -3.1, 0.0], "optB88-vdW": [2.1, 2.1, -4.2, -0.4, 2.3], "RPBE": [1.13, 1.13, 6.1, 8.1, 9.5], "log10_prefactor": 18.1}, {"step": "2 C* → C2*", "rev-vdW-DF2": [-0.13, 1.65, -4.3, -1.3, 0.9], "r²SCAN+rVV10": [-0.1, 1.72, -5.0, -1.9, 0.4], "optB88-vdW": [-0.21, -3.5, -0.6, 1.4], "RPBE": [-0.35, 1.39, -1.5, 1.1, 2.8], "bonds_at_the_saddle": "C–C 2.06 Å", "log10_prefactor": 13.2}, {"step": "C2* + O* → CCO*", "times": "4", "rev-vdW-DF2": [2.17, 2.7, -15.2, -10.2, -6.7], "r²SCAN+rVV10": [2.36, 2.87, -17.0, -11.7, -8.0], "optB88-vdW": [2.22, 2.74, -15.7, -10.6, -7.0], "RPBE": [1.98, 2.7, -15.2, -10.2, -6.7], "bonds_at_the_saddle": "C–O 1.58 Å", "log10_prefactor": 13.5}, {"step": "CCO* + CH* → CHC(C)O*", "times": "2", "rev-vdW-DF2": [0.78, 1.3, -1.6, 0.8, 2.5], "r²SCAN+rVV10": [0.86, 1.37, -2.3, 0.3, 2.1], "optB88-vdW": [0.8, 1.32, -1.7, 0.7, 2.4], "RPBE": [0.98, 1.48, -3.5, -0.7, 1.2], "bonds_at_the_saddle": "C–C 1.98 Å", "log10_prefactor": 12.3}, {"step": "CHC(C)O* + H* → CH2C(C)O*", "times": "2", "rev-vdW-DF2": [-0.09, 0.91, 3.2, 4.9, 6.2], "r²SCAN+rVV10": [-0.02, 1.02, 2.0, 3.9, 5.3], "optB88-vdW": [-0.2, 0.91, 3.2, 5.0, 6.2], "RPBE": [-0.22, 0.92, 3.1, 4.9, 6.1], "bonds_at_the_saddle": "C–H 1.67 Å", "log10_prefactor": 13.0}, {"step": "CH2C(C)O* + CCO* → CH2C(O)CC(C)O*", "times": "2", "rev-vdW-DF2": [0.4, 1.05, 1.8, 3.8, 5.2], "r²SCAN+rVV10": [0.35, 1.18, 0.4, 2.6, 4.2], "optB88-vdW": [0.44, 1.03, 2.0, 4.0, 5.3], "RPBE": [0.71, 1.01, 2.2, 4.1, 5.5], "bonds_at_the_saddle": "C–C 1.93 Å", "log10_prefactor": 13.0}, {"step": "CH2C(O)CC(C)O* + H* → CH2C(O)CC(CH)O*", "times": "2", "rev-vdW-DF2": [0.36, 0.5, 2.7, 4.2], "r²SCAN+rVV10": [0.43, 1.29, -0.8, 1.6, 3.3], "optB88-vdW": [0.36, 1.18, 0.3, 2.5, 4.1], "RPBE": [0.34, 1.15, 0.7, 2.8, 4.3], "bonds_at_the_saddle": "C–H 1.52 Å", "log10_prefactor": 12.9}, {"step": "CH2C(O)CC(CH)O* + H* → CH3C(O)CC(CH)O*", "times": "2", "rev-vdW-DF2": [-0.01, 0.86, 3.8, 5.4, 6.5], "r²SCAN+rVV10": [0.07, 0.98, 2.5, 4.4, 5.7], "optB88-vdW": [-0.07, 0.89, 3.5, 5.2, 6.4], "RPBE": [-0.18, 0.82, 4.2, 5.7, 6.8], "bonds_at_the_saddle": "C–H 1.51 Å", "log10_prefactor": 13.0}, {"step": "CH3C(O)CC(CH)O* + H* → CH3C(O)CC(CH2)O*", "times": "2", "rev-vdW-DF2": [0.21, 1.05, 1.7, 3.7, 5.1], "r²SCAN+rVV10": [0.36, 1.2, 0.1, 2.4, 4.0], "optB88-vdW": [0.07, 1.06, 1.7, 3.7, 5.1], "RPBE": [0.0, 1.0, 2.3, 4.2, 5.6], "bonds_at_the_saddle": "C–H 1.62 Å", "log10_prefactor": 13.0}, {"step": "CH3C(O)CC(CH2)O* + H* → CH3C(O)CC(CH3)O*", "times": "2", "rev-vdW-DF2": [0.85, 3.9, 5.5, 6.7], "r²SCAN+rVV10": [0.31, 0.93, 3.1, 4.8, 6.1], "optB88-vdW": [0.15, 0.88, 3.6, 5.2, 6.4], "RPBE": [-0.01, 0.84, 4.1, 5.6, 6.8], "bonds_at_the_saddle": "C–H 1.45 Å", "log10_prefactor": 13.0}, {"step": "CH3C(O)CC(CH3)O* + H* → acac*", "times": "2", "rev-vdW-DF2": [0.52, 1.01, 2.0, 3.8, 5.2], "r²SCAN+rVV10": [0.54, 0.95, 2.5, 4.3, 5.6], "optB88-vdW": [0.47, 1.07, 1.3, 3.3, 4.7], "RPBE": [0.58, 0.4, 2.5, 4.0], "bonds_at_the_saddle": "C–H 1.56 Å", "log10_prefactor": 12.7}]}, {"dose": "chd", "sum": "chd(g) + C2* + 2 O* → C6H6(g) + 2 CO(g) + 2 H*", "steps": [{"step": "chd(g) → chd*", "rev-vdW-DF2": [-2.67, 0.0, 5.0, 4.9, 4.9], "r²SCAN+rVV10": [-3.04, 0.0, 5.0, 4.9, 4.9], "optB88-vdW": [-2.45, 0.0, 5.0, 4.9, 4.9], "RPBE": [-1.0, 0.0, 5.0, 4.9, 4.9]}, {"step": "chd* → cyclo[CH2CHCHCHCHCH]* + H*", "rev-vdW-DF2": [-0.6, 0.24, 11.7, 12.0, 12.2], "r²SCAN+rVV10": [-0.64, 0.27, 11.3, 11.7, 11.9], "optB88-vdW": [-0.58, 0.27, 11.3, 11.7, 11.9], "RPBE": [-0.53, 0.29, 11.2, 11.5, 11.8], "bonds_at_the_saddle": "C–H 1.52 Å", "log10_prefactor": 14.1}, {"step": "cyclo[CH2CHCHCHCHCH]* → C6H6* + H*", "rev-vdW-DF2": [-0.84, 0.1, 12.9, 13.0, 13.0], "r²SCAN+rVV10": [-0.87, 0.12, 12.7, 12.8, 12.9], "optB88-vdW": [-0.87, 0.12, 12.7, 12.8, 12.9], "RPBE": [-0.83, 0.11, 12.8, 12.9, 12.9], "bonds_at_the_saddle": "C–H 1.43 Å", "log10_prefactor": 13.8}, {"step": "C6H6* → C6H6(g)", "rev-vdW-DF2": [2.52, 2.52, -10.3, -5.6, -2.4], "r²SCAN+rVV10": [2.8, 2.8, -13.3, -8.1, -4.5], "optB88-vdW": [2.33, 2.33, -8.3, -4.0, -1.0], "RPBE": [0.94, 0.94, 6.4, 8.2, 9.4], "log10_prefactor": 16.5}, {"step": "C2* → 2 C*", "rev-vdW-DF2": [0.13, 1.78, -5.2, -2.0, 0.3], "r²SCAN+rVV10": [0.1, 1.82, -5.6, -2.3, 0.1], "optB88-vdW": [0.21, 1.78, -5.1, -1.9, 0.4], "RPBE": [0.35, 1.74, -4.7, -1.5, 0.7], "bonds_at_the_saddle": "C–C 2.06 Å", "log10_prefactor": 13.7}, {"step": "C* + O* → CO*", "times": "2", "rev-vdW-DF2": [1.73, 2.56, -13.8, -9.0, -5.7], "r²SCAN+rVV10": [1.88, 2.79, -16.1, -11.0, -7.4], "optB88-vdW": [1.71, 2.54, -13.5, -8.8, -5.5], "RPBE": [1.4, 2.42, -12.3, -7.8, -4.7], "bonds_at_the_saddle": "C–O 1.88 Å", "log10_prefactor": 13.5}, {"step": "CO* → CO(g)", "times": "2", "rev-vdW-DF2": [1.97, 1.97, -4.7, -1.1, 1.4], "r²SCAN+rVV10": [2.17, 2.17, -6.7, -2.8, -0.1], "optB88-vdW": [1.91, 1.91, -4.0, -0.5, 1.8], "RPBE": [1.45, 1.45, 0.9, 3.5, 5.3], "log10_prefactor": 16.2}]}]}, "competing_reactions": {"fastest_steps_of_each_reactant_and_ligand": {"MoO2(acac)2*": [{"step": "MoO2(acac)2* → MoO2(acac)* + acac*", "values": "as above"}, {"step": "MoO2(acac)2* → MoO(acac)2* + O*", "rev-vdW-DF2": [10.6, 10.9, 11.2], "r²SCAN+rVV10": [-1.76, 0.24, 10.1, 10.5, 10.8], "optB88-vdW": [-1.47, 0.2, 10.5, 10.8, 11.1], "RPBE": [-0.64, 0.46, 7.7, 8.5, 9.1], "bonds_at_the_saddle": "Mo–O 2.32 Å", "log10_prefactor": 12.6}, {"step": "MoO2(acac)2* → MoO2(CH3C(O)CC(CH3)O)(acac)* + H*", "rev-vdW-DF2": [7.8, 8.7, 9.3], "r²SCAN+rVV10": [-1.36, 0.68, 6.9, 7.9, 8.6], "optB88-vdW": [-0.97, 0.68, 6.9, 7.9, 8.7], "RPBE": [0.07, 0.7, 6.6, 7.7, 8.5], "bonds_at_the_saddle": "C–H 1.57 Å", "log10_prefactor": 13.9}, {"step": "MoO2(acac)2* → MoO2(acac)2(g)", "rev-vdW-DF2": [6.0, 6.0, -42.7, -31.5, -23.7], "r²SCAN+rVV10": [6.67, 6.67, -49.8, -37.4, -28.7], "optB88-vdW": [5.95, 5.95, -42.2, -31.1, -23.3], "RPBE": [2.74, 2.74, -8.0, -2.9, 0.7], "log10_prefactor": 21.3}], "chd*": [{"step": "chd* → cyclo[CH2CHCHCHCHCH]* + H*", "values": "as above"}, {"step": "chd* → chd(g)", "rev-vdW-DF2": [2.67, 2.67, -10.8, -5.8, -2.3], "r²SCAN+rVV10": [3.04, 3.04, -14.8, -9.1, -5.1], "optB88-vdW": [2.45, 2.45, -8.4, -3.8, -0.6], "RPBE": [1.0, 1.0, 7.0, 8.9, 10.2], "log10_prefactor": 17.7}], "acac*": [{"step": "acac* → CH3CCHC(CH3)O* + O*", "rev-vdW-DF2": [-1.75, 0.35, 10.2, 10.7, 11.1], "r²SCAN+rVV10": [-1.87, 0.32, 10.5, 11.0, 11.3], "optB88-vdW": [-1.69, 0.42, 9.4, 10.1, 10.6], "RPBE": [0.46, 9.0, 9.7, 10.2], "bonds_at_the_saddle": "C–O 1.85 Å", "log10_prefactor": 13.8}, {"step": "acac* → CH3C(O)CC(CH3)O* + H*", "rev-vdW-DF2": [-0.52, 0.48, 9.3, 10.0, 10.5], "r²SCAN+rVV10": [-0.54, 0.42, 10.0, 10.6, 11.0], "optB88-vdW": [-0.47, 0.6, 8.1, 9.0, 9.6], "RPBE": [-0.58, 0.58, 8.3, 9.2, 9.8], "bonds_at_the_saddle": "C–H 1.56 Å", "log10_prefactor": 14.3}, {"step": "acac* → CH3C(CH)O* + CH3CO*", "values": "as above"}]}, "the_precursor_alone": {"about": "One dose and purge of the precursor on the clean face at 400 °C, in rev-vdW-DF2's simulation.", "gases_given_off_less_taken_up_per_nm2": {"H2(g)": 6.5, "MoO2(acac)2(g)": -0.93, "CO(g)": 0.32}, "left_on_each_nm2": {"O*": 5.2, "C2*": 4.1, "C*": 0.69}, "one_of_its_routes": "MoO2(acac)2(g) → Mo(s) + 7 H2(g) + 5 C2* + 6 O*", "steps": [{"step": "MoO2(acac)2(g) → MoO2(acac)2*", "values": "as above"}, {"step": "MoO2(acac)2* → MoO2(acac)* + acac*", "values": "as above"}, {"step": "MoO2(acac)* → MoO(acac)* + O*", "values": "as above"}, {"step": "MoO(acac)* → MoO* + acac*", "values": "as above"}, {"step": "acac* → CH3C(O)CC(CH3)O* + H*", "times": "2", "values": "as above"}, {"step": "CH3C(O)CC(CH3)O* → CH3CCC(CH3)O* + O*", "times": "2", "rev-vdW-DF2": [-1.7, 0.3, 9.8, 10.3, 10.7], "r²SCAN+rVV10": [-1.89, 0.22, 10.7, 11.1, 11.3], "optB88-vdW": [0.32, 9.7, 10.2, 10.6], "RPBE": [-1.64, 0.47, 8.0, 8.9, 9.4], "bonds_at_the_saddle": "C–O 1.88 Å", "log10_prefactor": 13.0}, {"step": "CH3CCC(CH3)O* → CH3CCCCH3* + O*", "times": "2", "rev-vdW-DF2": [-1.42, 0.23, 10.9, 11.2, 11.5], "r²SCAN+rVV10": [-1.5, 0.27, 10.5, 11.0, 11.3], "optB88-vdW": [-1.4, 0.22, 11.0, 11.3, 11.6], "RPBE": [-1.36, 0.24, 10.8, 11.2, 11.5], "bonds_at_the_saddle": "C–O 1.80 Å", "log10_prefactor": 13.3}, {"step": "CH3CCCCH3* → CH3CCCCH2* + H*", "times": "2", "rev-vdW-DF2": [-0.1, 0.6, 7.8, 8.7, 9.3], "r²SCAN+rVV10": [-0.15, 0.62, 7.5, 8.5, 9.1], "optB88-vdW": [-0.08, 0.67, 7.0, 8.0, 8.8], "RPBE": [-0.01, 0.68, 6.9, 8.0, 8.7], "bonds_at_the_saddle": "C–H 1.60 Å", "log10_prefactor": 13.9}, {"step": "CH3CCCCH2* → CH3CCCCH* + H*", "times": "2", "rev-vdW-DF2": [-0.72, 0.41, 9.8, 10.4, 10.7], "r²SCAN+rVV10": [-0.86, 0.34, 10.6, 11.0, 11.2], "optB88-vdW": [-0.63, 0.53, 8.5, 9.3, 9.8], "RPBE": [-0.56, 0.56, 8.2, 9.0, 9.6], "bonds_at_the_saddle": "C–H 1.46 Å", "log10_prefactor": 13.9}, {"step": "CH3CCCCH* → CH2CCCCH* + H*", "times": "2", "rev-vdW-DF2": [0.05, 0.62, 7.6, 8.5, 9.2], "r²SCAN+rVV10": [0.02, 0.64, 7.3, 8.3, 9.0], "optB88-vdW": [0.07, 0.69, 6.9, 7.9, 8.7], "RPBE": [0.15, 0.73, 6.5, 7.6, 8.4], "bonds_at_the_saddle": "C–H 1.58 Å", "log10_prefactor": 14.0}, {"step": "CH2CCCCH* → CHCCCCH* + H*", "times": "2", "rev-vdW-DF2": [-0.5, 0.52, 8.6, 9.3, 9.8], "r²SCAN+rVV10": [-0.64, 0.45, 9.3, 9.9, 10.3], "optB88-vdW": [-0.39, 0.67, 7.0, 8.0, 8.7], "RPBE": [-0.34, 0.69, 6.8, 7.8, 8.5], "bonds_at_the_saddle": "C–H 1.46 Å", "log10_prefactor": 13.8}, {"step": "CHCCCCH* → CHCCC* + CH*", "times": "2", "rev-vdW-DF2": [-0.7, 0.53, 8.0, 9.0, 9.6], "r²SCAN+rVV10": [-0.81, 0.53, 8.1, 9.0, 9.7], "optB88-vdW": [-0.76, 0.51, 8.2, 9.1, 9.7], "RPBE": [-0.75, 0.52, 8.1, 9.0, 9.7], "bonds_at_the_saddle": "C–C 1.97 Å", "log10_prefactor": 13.6}, {"step": "CHCCC* → CHC* + C2*", "times": "2", "rev-vdW-DF2": [-0.93, 0.56, 7.3, 8.3, 9.0], "r²SCAN+rVV10": [-1.02, 0.61, 6.8, 7.9, 8.7], "optB88-vdW": [-0.99, 0.56, 7.4, 8.4, 9.1], "RPBE": [-0.98, 0.57, 7.2, 8.2, 9.0], "bonds_at_the_saddle": "C–C 1.91 Å", "log10_prefactor": 13.3}, {"step": "CHC* → C2* + H*", "times": "2", "values": "as above"}, {"step": "MoO* → Mo(s) + O*, as at a kink, with no saddle by assumption", "values": "as above"}, {"step": "CH* → C* + H*", "times": "2", "values": "as above"}, {"step": "2 C* → C2*", "values": "as above"}, {"step": "2 H* → H2*, with no saddle by assumption", "times": "7", "note": "Many starts of H2* fell apart as they relaxed on the learned potential PET-MAD, so the simulation lets it split and rejoin with no saddle, beside any path that has one. DFT didn't test that.", "reaction_energy_eV": {"rev-vdW-DF2": 1.01, "r²SCAN+rVV10": 1.13, "optB88-vdW": 0.99, "RPBE": 0.95}}, {"step": "H2* → H2(g)", "times": "7", "rev-vdW-DF2": [0.4, 0.4, 10.5, 11.1, 11.6], "r²SCAN+rVV10": [0.49, 0.49, 9.5, 10.3, 10.9], "optB88-vdW": [0.35, 0.35, 11.0, 11.6, 11.9], "RPBE": [0.21, 0.21, 12.6, 12.8, 13.0], "log10_prefactor": 14.7}]}, "by_thermodynamics": {"about": "Each reactant's most favourable overall reaction by itself or with the film, whatever its rate, among the calculated solids and this network's gases, by rev-vdW-DF2's free energy at 300 °C.", "MoO2(acac)2": {"reaction": "22 Mo(s) + MoO2(acac)2(g) → 10 Mo2C(s) + 3 MoO2(s) + 7 H2(g)", "electronic energy, and free energy at 200, 300 and 400 °C with each gas at 1 bar, in eV": {"rev-vdW-DF2": [-9.83, -14.19, -14.71, -15.26], "r²SCAN+rVV10": [-9.15, -13.51, -14.02, -14.58], "optB88-vdW": [-9.86, -14.22, -14.74, -15.29], "RPBE": [-4.79, -9.15, -9.66, -10.22]}, "agreement": "The functionals agree on the sign at 300 °C, where they differ by up to 5.08 eV, or 38% of its mean size."}, "chd": {"reaction": "12 Mo(s) + chd(g) → 6 Mo2C(s) + 4 H2(g)", "electronic energy, and free energy at 200, 300 and 400 °C with each gas at 1 bar, in eV": {"rev-vdW-DF2": [-3.73, -6.25, -6.57, -6.91], "r²SCAN+rVV10": [-3.1, -5.63, -5.95, -6.29], "optB88-vdW": [-3.42, -5.94, -6.26, -6.61], "RPBE": [-1.94, -4.47, -4.79, -5.13]}, "agreement": "The functionals agree on the sign at 300 °C, where they differ by up to 1.78 eV, or 30% of its mean size."}}, "decomposition_in_the_gas": {"method": "Single points in Gaussian bases in our DFT code, on PBE0-D3(BJ) structures, for the single steps that a search with the learned potential OrbMol-v2 found likeliest. Saddles have transition-state theory's rates, and bonds that break without one a ceiling, from rejoining at every collision. The rates are for 10 Pa of the vapour in 100 Pa of N2, and are forward ones alone, so less is lost where the products rejoin. Surfaces, chains and routes of several steps aren't counted, and can be far faster. Against 5 measured rates of silanes' and aluminium alkyls' eliminations at high pressure, the rates were off by a mean factor of 18.1 in ωB97M-V, 19.8 in PBE0-D3(BJ) and 86.0 in r²SCAN-D4. As free-energy barriers, in ωB97M-V, 8 differences between them of over 0.2 eV (0.68 on average) were 29% off, and 100% had the right sign. So ωB97M-V missed our pass mark (tenfold, with differences under 50% off and 85% right in sign). No transition metal's rate was checked, nor the slowing at low pressure. These rates aren't in the simulation.", "MoO2(acac)2": {"fastest_at_400_°C": "MoO2(acac)2 → MoO2(CH3C(O)CHC(CH2)O) + Hacac", "log10 of the calculated channels' forward rate per second at 200, 300 and 400 °C": {"ωB97M-V": [-7.6, -4.1, -1.4], "PBE0-D3(BJ)": [-6.2, -2.9, -0.6], "r²SCAN-D4": [-5.9, -2.7, -0.4], "ωB97M(2)": [-8.1, -4.5, -2.0], "CCSD(T)": [-8.0, -4.4, -1.9]}}, "chd": {"fastest_at_400_°C": "chd → cyclo[CH2CHCHCHCHCH] + H", "doubts": ["A molecule with a ring or a multiple bond often falls apart fastest by a shift of hydrogen, a retro-ene step or its ring's opening, which the total lacks."], "log10 of a ceiling on the calculated channels' forward rate per second at 200, 300 and 400 °C": {"ωB97M-V": [-17.9, -11.9, -7.6], "PBE0-D3(BJ)": [-15.8, -10.2, -6.2], "r²SCAN-D4": [-14.8, -9.3, -5.4], "ωB97M(2)": [-18.4, -12.3, -7.9], "CCSD(T)": [-18.5, -12.3, -8.0]}}}}, "simulated_growth": {"about": "Simulated every 25 °C. Growth is the metal's atoms a nm² in the last cycle, and counts from 0.15. It's unlimited, as in chemical vapour deposition, if it's over 30 or if a dose of the precursor by itself still deposits over a quarter as much after 200 to 1,900 s of it, on the shared steps, which lack any traps or routes that this cycle's add. That deposit may then still be changing, by tenfold or more. What one reactant deposits otherwise is named at about that share, and etching is a net loss of the metal. Such rates assume an endless supply of gas. Self-limited growth needn't be saturated, since the cycle may clear the residues that stop a reactant by itself. A window is where growth is self-limited, the metal's share of the deposit is within 9 at.% of the film's, the precursor doesn't go on depositing with its residues, and no foreign solid is named. One is named only if it's favoured at the end of every dose (in unlimited growth, of the precursor's), among the elements and the incomplete set of compounds, nearly all binary, that were calculated. The face also has to hold over one atom a nm² of each of its foreign elements, even if only in whole ligands, so a solid may be favoured within a window too. Of several, the one that gains most for each of its atoms is named, though another may be more stable. All four functionals put every checked deposition from a halide, a carbonyl or RuO4 too far uphill, by about half of its enthalpy's mean size, so a lack of growth, or etching, may be false even where they agree.", "doubt": "The precursor's carbon has no sink in the model's main runs, so any that stays shuts the face, and limits the growth by assumption. A lack of deposition by the precursor alone, or a window's upper end, is therefore no sign that it's stable. In the other limit, if its carbon can also become graphite with no barrier, which may be too easy, the precursor alone first goes on depositing at 625 °C in rev-vdW-DF2. Only bare C atoms and chains become graphite, so any other fragments can jam the face, and delay that by over 100 K.", "rev-vdW-DF2": {"outcomes": {"50 to 650 °C": "no growth of Mo, with solid C favoured"}, "°C": [100, 150, 200, 250, 300, 350, 400], "Mo in a cycle": [0, 0, 0, 0, 0, 0, 0], "Mo from the precursor alone, with no sink for its carbon": [0, 0, 0, 0, 0, 0, 0], "Mo from the precursor alone, if its residues can form solids, and its carbon graphite, with no barrier": [0, 0, 0.011, 0, 0, 0, 0], "still_changing_in_the_last_cycle": "450 °C", "where_the_layer_swings_from_cycle_to_cycle_so_that_the_last_ones'_mean_is_given": "100 °C", "C left in broken ligands by its first dose": [5.0, 6.1, 9.4, 9.3, 9.2, 9.0, 9.0], "at_400_°C_where_the_cycles_give_no_growth": {"left_on_each_nm2": {"O*": 4.3, "C2*": 3.9, "C*": 0.68, "CCC*": 0.52}, "most_limiting_step": "The face is still slowly filling with C, of which the doses remove less than they bring."}}, "r²SCAN+rVV10": {"outcomes": {"50 to 650 °C": "no growth of Mo, with solid C favoured"}, "°C": [100, 150, 200, 250, 300, 350, 400], "Mo in a cycle": [0, 0, 0, 0, 0, 0, 0], "Mo from the precursor alone, with no sink for its carbon": [0, 0, 0, 0, 0, 0, 0], "Mo from the precursor alone, if its residues can form solids, and its carbon graphite, with no barrier": [0, 0.014, 0.014, 0, 0, 0, 0], "where_the_layer_swings_from_cycle_to_cycle_so_that_the_last_ones'_mean_is_given": "150 °C", "C left in broken ligands by its first dose": [5.1, 5.8, 9.4, 9.3, 9.3, 9.1, 9.0], "at_400_°C_where_the_cycles_give_no_growth": {"left_on_each_nm2": {"O*": 5.3, "C2*": 3.7, "CCC*": 0.45, "C*": 0.29}, "most_limiting_step": "The face is still slowly filling with C, of which the doses remove less than they bring."}}, "optB88-vdW": {"outcomes": {"50 to 650 °C": "no growth of Mo, with solid C favoured"}, "°C": [100, 150, 200, 250, 300, 350, 400], "Mo in a cycle": [0, 0, 0, 0, 0, 0, 0], "Mo from the precursor alone, with no sink for its carbon": [0, 0, 0, 0, 0, 0, 0], "Mo from the precursor alone, if its residues can form solids, and its carbon graphite, with no barrier": [0, 0.0066, 0, 0, 0, 0], "still_changing_in_the_last_cycle": "450 °C", "C left in broken ligands by its first dose": [5.7, 9.7, 9.6, 9.3, 9.1, 8.8, 8.9], "at_400_°C_where_the_cycles_give_no_growth": {"left_on_each_nm2": {"O*": 4.3, "C2*": 3.8, "C*": 0.83, "CCC*": 0.48}, "most_limiting_step": "The face is still slowly filling with C, of which the doses remove less than they bring."}}, "RPBE": {"outcomes": {"50 to 225 °C": "no growth of Mo, with solid C favoured", "250 to 650 °C": "no growth of Mo, with solid Mo2C favoured"}, "°C": [100, 150, 200, 250, 300, 350, 400], "Mo in a cycle": [0, 0, 0, 0, 0, 0, 0], "Mo from the precursor alone, with no sink for its carbon": [0, 0, 0, 0, 0, 0, 0], "Mo from the precursor alone, if its residues can form solids, and its carbon graphite, with no barrier": [0, 0, 0, 0, 0, 0, 0], "C left in broken ligands by its first dose": [5.4, 7.1, 6.7, 5.6, 4.7, 4.5, 4.4], "at_400_°C_where_the_cycles_give_no_growth": {"left_on_each_nm2": {"O*": 2.8, "C2*": 2.2, "C*": 0.41}, "most_limiting_step": "C2* + O* → CCO*, in the dose and purge of chd. Its barrier on the bare face is 2.70 eV. Made ten times faster both ways, it raises the growth a few cycles later from 0.0002 to 0.00047, the most of 1 tried that pile up no residue. Over the last 20 of 200 more cycles the mean growth is 0.00056 with that haste, and 0.0002 without."}}, "rev-vdW-DF2, if every adsorbate crowds every other": {"50 °C": "no growth of Mo, with solid C favoured", "75 °C": "no growth of Mo, with solid MoC favoured", "100 to 650 °C": "no growth of Mo, with solid C favoured"}}, "one_simulated_cycle": {"about": "Cycle 100 of rev-vdW-DF2's simulation at 400 °C, on each nm². Only the largest amounts are given.", "doses": [{"dose": "MoO2(acac)2", "gases_given_off_less_taken_up": {"H2(g)": 0.034, "CO(g)": 0.017}, "left_after_its_purge": {"O*": 4.3, "C2*": 3.9, "C*": 0.66, "CCC*": 0.54}}, {"dose": "chd", "gases_given_off_less_taken_up": {"H2(g)": 150, "chd(g)": -150, "C6H6(g)": 150, "CO(g)": 0.022}, "left_after_its_purge": {"O*": 4.3, "C2*": 3.9, "C*": 0.68, "CCC*": 0.52}}], "atoms_still_piling_up_in_each_cycle": {"C": 0.0099}}, "simulated_window_up_to_400_°C": {"rev-vdW-DF2": "none", "r²SCAN+rVV10": "none", "optB88-vdW": "none", "RPBE": "none", "agreement": "No functional has one.", "rev-vdW-DF2, if every adsorbate crowds every other": "none"}}